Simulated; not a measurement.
{"material": "Zn(0001) on TiO₂(100) (rutile structure)", "family": "metal films on oxides and halides", "design": {"metal": "Zn(0001)", "substrate": "TiO2(100)"}, "interface": "Zn(0001) on TiO₂(100) (rutile structure)", "metal_structure": "hcp", "model": "A clean film on a clean face, at 0 K. It is strained to a common cell with at least six of its atoms to a layer, and never to a smaller one or a multiple of that, even where the two lattices match, so it usually meets the face at many different sites. The work of adhesion is the work to part them, or twice the metal's surface energy if that is less. The contact angle follows from it by the Young–Dupré equation.", "method": "r²SCAN+rVV10 with PAW, in the DFT code. The film was then moved to a slab of eight layers, relaxed beforehand in the face's smallest cell. The work to part, the DFT structure and the distances are on those eight layers, and the ceramic's surface energy is on four. Each material's crystal, the ceramic's surface energy, the metal's and an insulator's band edges were calculated once beforehand, and aren't among this design's timed runs. The crystals and edges are from the DFT code, and a surface energy whose method isn't given above is from the DFT code.", "check_against_measurements": {"summary": "The work of adhesion was compared with published wetting, mostly read at second hand (Harding 1970, Ogino 1973, Li 1992, Gladkikh 2015, and others). Nearly all is of liquid drops, whose works were divided by 0.78, the median ratio of the liquids' measured tensions to the calculated surface energies. On 46 pairs, changes were 0.73 J/m² off, against 0.84 for predicting none, but changes of substrate alone were no better than predicting none, and Fe, Co and Ni on silica came out about 1 J/m² too low. So the least change is supported only for a change of metal. A single contact angle, fitted to all pairs, does better, at 0.60. Pairs that reacted in the laboratory were left out, though some are allowed here, such as Ti on MgO. The angle was not scored, and the height and the barrier are unchecked. Three pairs that were found later, on Y₂O₃ and BaTiO₃, were missed by 0.4 to 0.6 J/m², and leave those figures nearly as they are. Only 16 of the listed crystals were compared, so the rest are unchecked, as are films of Sb, Bi and compounds.", "properties": {"work of adhesion": {"bar": "missed, with an error in a change of 0.73 J/m² where at most 0.45 was allowed, and 73% of signs right where 80% were needed", "least_change_taken_as_resolved": "0.8 J/m²"}}, "failed": {"a work of adhesion's change between two substrates": "an error in a change of 0.68 J/m², against a bar of 0.45 and 0.60 for predicting no change"}}, "warnings": ["There is no Hubbard U, and no spin unless the metal is a magnet, so electrons that pass to the oxide's cations are poorly described."], "caution": "Some of these results are doubtful; see the notes after them.", "work_of_adhesion_J_per_m2": 0.54, "work_to_part_J_per_m2": 0.54, "work_to_part_before_sides_relax_J_per_m2": null, "work_to_part_by_PET_MAD_J_per_m2": null, "given_back_as_sides_relax_J_per_m2": null, "contact_angle_degrees": 94, "metal_surface_energy_J_per_m2": 0.58, "ceramic_surface_energy_mean_of_both_faces_J_per_m2": 1.16, "first_layer_above_highest_ceramic_atom_angstrom": 2.47, "first_layer_to_nearest_ceramic_atom": {"Zn–O": {"least_angstrom": 2.09, "mean_angstrom": 3.01, "film_atoms": 14, "film_atoms_near_the_least": 4, "near_means_within_angstrom": 0.35}, "Zn–Ti": {"least_angstrom": 3.38, "mean_angstrom": 3.87, "film_atoms": 14, "film_atoms_near_the_least": 4, "near_means_within_angstrom": 0.35}}, "in_the_top_angstrom_of_a_cell_of_the_bare_face": "1 O and 1 Ti", "area_angstrom2": 81.2, "film_principal_strains": [0.011, -0.0334], "angle_as_laid_between_film_shortest_in_plane_bond_and_face_shortest_repeat_degrees": 0.0, "k_mesh": [6, 2, 1], "electron_barrier_with_HSE06_edges_eV": null, "ceramic_HSE06_gap_on_its_mesh_eV": 3.39, "barrier_range_over_the_middle_atoms_eV": null, "barrier_definition": "The bulk's HSE06 conduction edge, lined up on the electrostatic potential at the slab's middle atoms, less the slab's r²SCAN+rVV10 Fermi level. The range is the span of those atoms' line-ups. That span is between single sites of a thin, relaxed slab, and isn't the mean's error. In 173 test designs the innermost atoms alone moved the mean by at most about 0.25 eV.", "bulk_HSE06_and_r2SCAN_edges_seconds_on_16_CPUs": 7, "structure_relaxed_by_PET_MAD": {"cell_angstrom": [[-4.583, 0.0, 0.0], [0.0, -17.711, 0.0], [0.0, 0.0, 29.892]], "elements": ["O", "O", "O", "O", "O", "O", "Ti", "Ti", "Ti", "Ti", "Ti", "Ti", "O", "O", "O", "O", "O", "O", "O", "O", "O", "O", "O", "O", "Ti", "Ti", "Ti", "Ti", "Ti", "Ti", "O", "O", "O", "O", "O", "O", "O", "O", "O", "O", "O", "O", "Ti", "Ti", "Ti", "Ti", "Ti", "Ti", "O", "O", "O", "O", "O", "O", "O", "O", "O", "O", "O", "O", "Ti", "Ti", "Ti", "Ti", "Ti", "Ti", "O", "O", "O", "O", "O", "O", "Zn", "Zn", "Zn", "Zn", "Zn", "Zn", "Zn", "Zn", "Zn", "Zn", "Zn", "Zn", "Zn", "Zn", "Zn", "Zn", "Zn", "Zn", "Zn", "Zn", "Zn", "Zn", "Zn", "Zn", "Zn", "Zn", "Zn", "Zn", "Zn", "Zn", "Zn", "Zn", "Zn", "Zn", "Zn", "Zn", "Zn", "Zn", "Zn", "Zn", "Zn", "Zn", "Zn", "Zn", "Zn", "Zn", "Zn", "Zn", "Zn", "Zn", "Zn", "Zn", "Zn", "Zn", "Zn", "Zn"], "positions_angstrom": [[-2.968, -14.759, 5.5], [-2.968, -11.807, 5.5], [-2.968, -8.856, 5.5], [-2.968, -5.904, 5.5], [-2.968, -2.952, 5.5], [-2.968, 0.0, 5.5], [-2.47, -13.283, 6.474], [-2.47, -10.331, 6.474], [-2.47, -7.379, 6.474], [-2.47, -4.427, 6.474], [-2.47, -1.476, 6.474], [-2.47, -16.235, 6.474], [-1.281, -14.76, 7.274], [-1.281, -11.808, 7.274], [-1.281, -8.856, 7.274], [-1.281, -5.904, 7.274], [-1.281, -2.952, 7.274], [-1.281, -0.001, 7.274], [-3.66, -13.283, 7.854], [-3.66, -10.331, 7.854], [-3.66, -7.38, 7.854], [-3.66, -4.428, 7.854], [-3.66, -1.476, 7.854], [-3.66, -16.235, 7.854], [-0.134, -14.758, 8.718], [-0.134, -11.806, 8.718], [-0.134, -8.855, 8.718], [-0.134, -5.903, 8.718], [-0.134, -2.951, 8.718], [-0.134, -17.71, 8.718], [-0.897, -13.283, 9.639], [-0.897, -10.331, 9.639], [-0.897, -7.38, 9.639], [-0.897, -4.428, 9.639], [-0.897, -1.476, 9.639], [-0.897, -16.235, 9.639], [-3.184, -14.762, 10.215], [-3.185, -11.808, 10.207], [-3.184, -8.853, 10.215], [-3.18, -5.904, 10.22], [-3.185, -2.952, 10.225], [-3.18, -0.0, 10.22], [-2.369, -13.282, 11.037], [-2.369, -10.325, 11.037], [-2.374, -7.369, 11.06], [-2.377, -4.422, 11.068], [-2.377, -1.475, 11.069], [-2.376, -16.239, 11.06], [-1.303, -14.756, 11.959], [-1.302, -11.807, 11.947], [-1.303, -8.858, 11.958], [-1.31, -5.908, 11.986], [-1.318, -2.951, 11.976], [-1.311, 0.006, 11.987], [-3.5, -13.281, 12.565], [-3.499, -10.334, 12.564], [-3.512, -7.383, 12.578], [-3.517, -4.439, 12.579], [-3.518, -1.465, 12.58], [-3.512, -16.232, 12.579], [-0.073, -14.754, 13.267], [-0.081, -11.807, 13.265], [-0.073, -8.861, 13.266], [-0.108, -5.891, 13.332], [-0.115, -2.953, 13.325], [-0.11, -0.013, 13.334], [-0.591, -13.265, 14.359], [-0.59, -10.344, 14.359], [-0.587, -7.422, 14.396], [-0.616, -4.433, 14.356], [-0.618, -1.469, 14.354], [-0.588, -16.188, 14.397], [-3.042, -14.338, 17.12], [-5.338, -13.103, 16.457], [-3.059, -16.842, 17.251], [-5.354, -15.708, 16.436], [-3.085, -19.379, 17.203], [-5.366, -18.103, 17.285], [-3.088, -21.907, 17.198], [-5.386, -20.642, 17.09], [-3.067, -24.447, 17.235], [-5.367, -23.18, 17.231], [-3.047, -26.954, 17.121], [-5.358, -25.595, 16.438], [-3.02, -29.503, 17.102], [-5.342, -28.195, 16.459], [-3.885, -15.557, 19.542], [-6.156, -14.304, 19.589], [-3.877, -18.1, 19.65], [-6.165, -16.823, 19.645], [-3.878, -20.65, 19.651], [-6.168, -19.382, 19.625], [-3.879, -23.197, 19.64], [-6.168, -21.92, 19.614], [-3.884, -25.739, 19.541], [-6.164, -24.476, 19.618], [-3.886, -28.249, 19.408], [-6.156, -26.995, 19.59], [-3.885, -13.048, 19.411], [-6.158, -29.505, 19.618], [-3.124, -14.319, 22.022], [-5.415, -13.054, 22.022], [-3.124, -16.85, 22.022], [-5.415, -15.584, 22.022], [-3.124, -19.38, 22.022], [-5.415, -18.115, 22.022], [-3.124, -21.91, 22.022], [-5.415, -20.645, 22.022], [-3.124, -24.44, 22.022], [-5.415, -23.175, 22.022], [-3.124, -26.97, 22.022], [-5.415, -25.705, 22.022], [-3.124, -29.5, 22.022], [-5.415, -28.235, 22.022], [-3.888, -15.584, 24.392], [-6.179, -14.319, 24.392], [-3.888, -18.115, 24.392], [-6.179, -16.85, 24.392], [-3.888, -20.645, 24.392], [-6.179, -19.38, 24.392], [-3.888, -23.175, 24.392], [-6.179, -21.91, 24.392], [-3.888, -25.705, 24.392], [-6.179, -24.44, 24.392], [-3.888, -28.235, 24.392], [-6.179, -26.97, 24.392], [-3.888, -13.054, 24.392], [-6.179, -29.5, 24.392]]}, "structure_relaxed_by_DFT": {"cell_angstrom": [[-4.583, 0.0, 0.0], [0.0, -17.711, 0.0], [0.0, 0.0, 38.87]], "elements": ["O", "O", "O", "O", "O", "O", "Ti", "Ti", "Ti", "Ti", "Ti", "Ti", "O", "O", "O", "O", "O", "O", "O", "O", "O", "O", "O", "O", "Ti", "Ti", "Ti", "Ti", "Ti", "Ti", "O", "O", "O", "O", "O", "O", "O", "O", "O", "O", "O", "O", "Ti", "Ti", "Ti", "Ti", "Ti", "Ti", "O", "O", "O", "O", "O", "O", "O", "O", "O", "O", "O", "O", "Ti", "Ti", "Ti", "Ti", "Ti", "Ti", "O", "O", "O", "O", "O", "O", "O", "O", "O", "O", "O", "O", "Ti", "Ti", "Ti", "Ti", "Ti", "Ti", "O", "O", "O", "O", "O", "O", "O", "O", "O", "O", "O", "O", "Ti", "Ti", "Ti", "Ti", "Ti", "Ti", "O", "O", "O", "O", "O", "O", "O", "O", "O", "O", "O", "O", "Ti", "Ti", "Ti", "Ti", "Ti", "Ti", "O", "O", "O", "O", "O", "O", "O", "O", "O", "O", "O", "O", "Ti", "Ti", "Ti", "Ti", "Ti", "Ti", "O", "O", "O", "O", "O", "O", "Zn", "Zn", "Zn", "Zn", "Zn", "Zn", "Zn", "Zn", "Zn", "Zn", "Zn", "Zn", "Zn", "Zn", "Zn", "Zn", "Zn", "Zn", "Zn", "Zn", "Zn", "Zn", "Zn", "Zn", "Zn", "Zn", "Zn", "Zn", "Zn", "Zn", "Zn", "Zn", "Zn", "Zn", "Zn", "Zn", "Zn", "Zn", "Zn", "Zn", "Zn", "Zn", "Zn", "Zn", "Zn", "Zn", "Zn", "Zn", "Zn", "Zn", "Zn", "Zn", "Zn", "Zn", "Zn", "Zn"], "positions_angstrom": [[-3.024, -14.717, 5.551], [-3.024, -11.764, 5.55], [-3.024, -8.812, 5.551], [-3.024, -5.86, 5.552], [-3.024, -2.909, 5.552], [-3.024, 0.042, 5.552], [-2.522, -13.241, 6.524], [-2.522, -10.288, 6.524], [-2.522, -7.336, 6.526], [-2.523, -4.384, 6.527], [-2.523, -1.433, 6.527], [-2.522, 1.518, 6.526], [-1.327, -14.716, 7.308], [-1.326, -11.764, 7.307], [-1.327, -8.812, 7.308], [-1.328, -5.86, 7.31], [-1.328, -2.909, 7.31], [-1.328, 0.043, 7.31], [-3.763, -13.245, 17.105], [-3.763, -10.287, 17.106], [-3.767, -7.332, 17.114], [-3.771, -4.383, 17.125], [-3.771, -1.438, 17.124], [-3.768, 1.512, 17.114], [-0.143, -14.729, 17.924], [-0.137, -11.766, 17.907], [-0.143, -8.803, 17.924], [-0.154, -5.854, 17.951], [-0.158, -2.911, 17.962], [-0.154, 0.032, 17.95], [-0.987, -13.242, 18.876], [-0.987, -10.29, 18.876], [-0.99, -7.339, 18.892], [-0.994, -4.388, 18.909], [-0.994, -1.433, 18.908], [-0.99, 1.517, 18.892], [-3.283, -14.722, 19.427], [-3.282, -11.766, 19.418], [-3.282, -8.811, 19.428], [-3.283, -5.86, 19.444], [-3.29, -2.911, 19.457], [-3.283, 0.038, 19.443], [-2.406, -13.244, 20.212], [-2.406, -10.289, 20.213], [-2.424, -7.333, 20.257], [-2.438, -4.385, 20.291], [-2.438, -1.438, 20.289], [-2.424, 1.51, 20.256], [-1.39, -14.715, 21.167], [-1.385, -11.767, 21.151], [-1.39, -8.819, 21.169], [-1.402, -5.872, 21.209], [-1.41, -2.911, 21.211], [-1.402, 0.05, 21.207], [-3.577, -13.241, 21.759], [-3.577, -10.293, 21.759], [-3.597, -7.345, 21.778], [-3.609, -4.399, 21.8], [-3.609, -1.425, 21.799], [-3.597, 1.522, 21.777], [-0.132, -14.709, 22.455], [-0.134, -11.768, 22.447], [-0.131, -8.826, 22.456], [-0.177, -5.858, 22.54], [-0.194, -2.912, 22.553], [-0.177, 0.034, 22.537], [-0.67, -13.223, 23.54], [-0.669, -10.314, 23.541], [-0.66, -7.399, 23.591], [-0.714, -4.404, 23.561], [-0.714, -1.418, 23.56], [-0.661, 1.574, 23.588], [-3.776, -13.242, 12.5], [-3.776, -10.288, 12.5], [-3.778, -7.335, 12.503], [-3.78, -4.384, 12.506], [-3.78, -1.435, 12.506], [-3.778, 1.516, 12.503], [-0.148, -14.721, 13.359], [-0.146, -11.765, 13.354], [-0.148, -8.809, 13.359], [-0.151, -5.857, 13.369], [-0.153, -2.91, 13.374], [-0.152, 0.038, 13.369], [-1.014, -13.241, 14.28], [-1.014, -10.289, 14.28], [-1.016, -7.336, 14.285], [-1.018, -4.385, 14.29], [-1.018, -1.434, 14.29], [-1.016, 1.517, 14.285], [-3.306, -14.72, 14.804], [-3.306, -11.765, 14.801], [-3.307, -8.81, 14.804], [-3.308, -5.858, 14.81], [-3.309, -2.91, 14.813], [-3.308, 0.039, 14.81], [-2.421, -13.244, 15.647], [-2.421, -10.286, 15.647], [-2.425, -7.332, 15.662], [-2.431, -4.383, 15.677], [-2.431, -1.437, 15.677], [-2.425, 1.512, 15.662], [-1.483, -14.719, 16.581], [-1.481, -11.766, 16.576], [-1.483, -8.812, 16.581], [-1.486, -5.86, 16.592], [-1.488, -2.91, 16.598], [-1.486, 0.04, 16.591], [-3.713, -13.241, 7.91], [-3.713, -10.288, 7.91], [-3.714, -7.336, 7.911], [-3.715, -4.384, 7.912], [-3.715, -1.433, 7.912], [-3.714, 1.518, 7.911], [-0.182, -14.718, 8.764], [-0.182, -11.764, 8.762], [-0.182, -8.811, 8.764], [-0.183, -5.859, 8.766], [-0.184, -2.909, 8.768], [-0.183, 0.041, 8.766], [-1.005, -13.24, 9.656], [-1.005, -10.289, 9.656], [-1.005, -7.337, 9.658], [-1.006, -4.385, 9.659], [-1.006, -1.433, 9.659], [-1.005, 1.519, 9.658], [-3.288, -14.717, 10.204], [-3.288, -11.765, 10.203], [-3.288, -8.812, 10.204], [-3.289, -5.86, 10.206], [-3.289, -2.909, 10.207], [-3.289, 0.042, 10.206], [-2.449, -13.242, 11.088], [-2.449, -10.288, 11.088], [-2.451, -7.334, 11.092], [-2.452, -4.384, 11.098], [-2.452, -1.435, 11.098], [-2.451, 1.516, 11.092], [-1.479, -14.717, 11.977], [-1.479, -11.765, 11.975], [-1.479, -8.812, 11.977], [-1.481, -5.86, 11.98], [-1.481, -2.909, 11.981], [-1.481, 0.042, 11.98], [-3.084, -14.328, 26.19], [-5.392, -13.082, 25.624], [-3.068, -16.849, 26.269], [-5.385, -15.668, 25.639], [-3.064, -19.381, 26.234], [-5.36, -18.13, 26.24], [-3.064, -21.904, 26.234], [-5.361, -20.643, 26.265], [-3.068, -24.435, 26.272], [-5.36, -23.155, 26.258], [-3.085, -26.954, 26.191], [-5.385, -25.608, 25.639], [-3.084, -29.496, 26.18], [-5.392, -28.192, 25.625], [-3.84, -15.564, 28.608], [-6.116, -14.303, 28.628], [-3.845, -18.098, 28.675], [-6.126, -16.821, 28.648], [-3.844, -20.645, 28.703], [-6.138, -19.369, 28.661], [-3.845, -23.194, 28.678], [-6.138, -21.921, 28.663], [-3.84, -25.728, 28.609], [-6.126, -24.472, 28.65], [-3.838, -28.243, 28.556], [-6.116, -26.99, 28.628], [-3.838, -13.049, 28.555], [-6.116, -29.502, 28.615], [-3.068, -14.324, 31.001], [-5.36, -13.058, 31.001], [-3.068, -16.854, 31.001], [-5.36, -15.589, 31.001], [-3.068, -19.384, 31.001], [-5.36, -18.119, 31.001], [-3.068, -21.914, 31.001], [-5.36, -20.649, 31.001], [-3.068, -24.444, 31.001], [-5.36, -23.179, 31.001], [-3.068, -26.974, 31.001], [-5.36, -25.709, 31.001], [-3.068, -29.504, 31.001], [-5.36, -28.239, 31.001], [-3.832, -15.589, 33.372], [-6.124, -14.324, 33.372], [-3.832, -18.119, 33.372], [-6.124, -16.854, 33.372], [-3.832, -20.649, 33.372], [-6.124, -19.384, 33.372], [-3.832, -23.179, 33.372], [-6.124, -21.914, 33.372], [-3.832, -25.709, 33.372], [-6.124, -24.444, 33.372], [-3.832, -28.239, 33.372], [-6.124, -26.974, 33.372], [-3.832, -13.058, 33.372], [-6.124, -29.504, 33.372]]}, "notes_on_the_results": {"warnings": ["The energies of rutile's (100) slabs converge slowly with their thickness, and no thicker one was tried under this film."], "why_null": "work_to_part_before_sides_relax_J_per_m2, work_to_part_by_PET_MAD_J_per_m2 and given_back_as_sides_relax_J_per_m2 weren't calculated for the slabs that give the work to part. Values of electron_barrier_with_HSE06_edges_eV and barrier_range_over_the_middle_atoms_eV that aren't known to be sound are left out."}, "run_times": ["search of a film's placings with PET-MAD (128 atoms): 123 s on 16 vCPUs (AMD EPYC).", "r²SCAN+rVV10 relaxation of a slab, 5 runs (56 to 128 atoms): 51 to 409 s each on 16 vCPUs (AMD EPYC, Intel Xeon).", "r²SCAN+rVV10 relaxation of a joined cell (200 atoms): 412 s on 32 vCPUs (AMD EPYC).", "r²SCAN+rVV10 relaxation of a bare slab, 2 runs (144 atoms): 107 to 503 s each on 16 vCPUs (AMD EPYC, Intel Xeon).", "r²SCAN+rVV10 relaxation of a bare film in the DFT code, 2 runs (56 atoms): 100 to 128 s each on 16 vCPUs (AMD EPYC)."]}